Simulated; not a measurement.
{"formula": "YMgRhAu", "space_group": "F-43m", "property": "optical response and colour of a metal", "method": {"name": "r²SCAN", "program": "dft", "known_error": "In our tests on 21 metals, its reflectance near 633 nm missed the measured one by 4 percentage points in the median, but by 19 to 28 in copper, TiN and AuAl₂, and in an earlier test by 38 in VN."}, "notes": ["The spectrum is that of independent particles, without local fields or spin–orbit coupling. The free electrons' damping isn't calculated, but taken as 0.1 eV. The transitions between bands are smeared by 0.1 eV, and their lifetimes, which would smooth peaks and dips, are left out.", "A reflectance is a flat surface's at normal incidence, and the colour is that of its mirror reflection in daylight. They and ε are means over polarisations. The film is free-standing and has that mean ε, and the sunlight is AM1.5G. The sphere is far smaller than the wavelength, and a value for a range is a mean over photon energy.", "r²SCAN puts the filled d bands of Au too high, so any transitions from them begin too low, in a true metal by some tenths of an eV.", "The lowest plasmon is taken as the first energy at which ε₁ rises through zero with an ε₂ under 2, or under 5 if that zero is sharp. The strongest peak of energy loss can lie far higher. Over 8 eV ε₁ often grazes zero, so the plasmon can be many eV wide, and another zero could have counted. Its energy hasn't been tested against measurement."], "values": {"unscreened_plasma_energy_of_free_electrons_eV": 6.47, "lowest_plasmon_eV": 12.34, "interband_onset_eV": null, "reflectance_percent": {"450 nm": 45, "550 nm": 53, "633 nm": 59, "650 nm": 63}, "permittivity_at_633_nm": {"ε1": -6.1, "ε2": 8.1}, "interband_ε2": {"0.5 eV": 66, "0.75 eV": 22, "1 eV": 10, "1.25 eV": 8.2, "1.5 eV": 9.5, "2 eV": 7.9, "3 eV": 7.2, "5 eV": 6.7}, "plasmonic_quality_−ε1/ε2_at_633_nm": 0.76, "colour_CIELAB": {"L*": 78, "a*": 1, "b*": 9, "C*": 9}, "sunlight_absorbed_by_an_opaque_piece_percent": 30, "daylight_through_a_10_nm_film_percent": 43, "absorption_of_a_small_sphere_in_water_um2_per_um3": {"400 to 700 nm": 31, "700 to 1350 nm": 4.2}, "mean_interband_ε2_from_800_to_2500_nm": 18}, "structure": {"cell": {"a": 6.728}, "sites": [["Y", "4a", 0, 0, 0], ["Mg", "4b", 0.5, 0.5, 0.5], ["Rh", "4c", 0.25, 0.25, 0.25], ["Au", "4d", 0.75, 0.75, 0.75]], "relaxed_in": "r²SCAN", "starting_structure": "a calculated one from the Alexandria database"}, "ground_state": {"method": "r²SCAN", "program": "dft", "energy_above_hull_meV_per_atom": 78, "magnetic_order": "none"}, "notes_on_the_results": {"notes": ["The mean ε₁ first rises through zero at 4.16 eV, but with an ε₂ of 5.3 that is too damped to count as a plasmon. The lowest zero that is sharp, or has little loss, is the plasmon at 12.34 eV.", "Up to 8 eV, the mean ε₂ of the transitions between bands has local peaks of 8.4 at 2.2 eV and 8.2 at 5.5 eV. It is already over 1 at 0.3 eV, the lowest energy that is looked at, so no onset is given. A clear window, in which it stays under 1 just above the plasmon, is looked for only where the plasmon lies under 5 eV.", "Between 0.5 and 5 eV, a small sphere of it in water absorbs with its most prominent peak at 3.92 eV, where its cross-section for each volume is 63 μm² per μm³ and ε is −0.98 + 5.5i. The sphere's plasmon needs ε₁ near −3.5 and a small ε₂."]}, "run_times": {"this_property": ["r²SCAN single point with independent-particle optics (4 atoms, 9×9×9 k-mesh, 63 bands, k·p interpolation between the k-points): 23 s on 4 vCPUs (Intel Xeon)."]}}